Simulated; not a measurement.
{"formula": "SrCaBi4", "space_group": "Pm", "property": "electric field gradients and quadrupole couplings", "method": {"name": "r²SCAN+rVV10", "program": "dft", "known_error": "In our tests on 74 crystals, 83 quadrupole couplings of various elements lay typically 10% from the measured ones, and within 25% four times in five, though small ones can be far off."}, "notes": ["The gradients are for atoms at rest. Vzz is the tensor's principal value of largest size. A coupling is the size of eQVzz/h, for the isotope's tabulated quadrupole moment Q (Stone, IAEA, INDC(NDS)-0833, 2021, and for Bi arXiv:2503.19488). A site's number counts its element's sites in the structure's order. The gradients are calculated with harder PAW data than usual, which can change the gradients at elements other than Bi by about a tenth.", "Spin–orbit coupling is left out, which can move the gradients at and beside Bi. In our tests it moved some heavy elements' by next to nothing, and Bi's in Bi₂Se₃ by over half.", "The remaining notes are on the crystal's structure and ground state.", "The crystal's structure is within 0.1 Å of space group Amm2."], "caution": "Some of these results are doubtful; see the notes after them.", "structure": {"cell": {"a": 4.824, "b": 4.535, "c": 9.086, "beta": 105.2}, "sites": [["Sr", "1a", 0, 0, 0], ["Ca", "1b", 0.2003, 0.5, 0.4083], ["Bi", "1a", 0.3582, 0, 0.7098], ["Bi", "1a", 0.6661, 0, 0.3396], ["Bi", "1b", 0.546, 0.5, 0.0925], ["Bi", "1b", 0.8332, 0.5, 0.6808]], "relaxed_in": "r²SCAN+rVV10", "starting_structure": "a guess, made by putting other elements into another crystal's structure, and relaxing or resizing it with learned potentials"}, "values": {"sites": {"Sr": {"Vzz_1e21_V_per_m2": 1.19, "asymmetry": 0.18, "isotope": "87Sr", "quadrupole_coupling_size_MHz": 8.81, "highest_NQR_line_MHz": 1.46}, "Ca": {"Vzz_1e21_V_per_m2": 0.14, "asymmetry": 0.01, "isotope": "43Ca", "quadrupole_coupling_size_MHz": 0.143, "highest_NQR_line_MHz": 0.031}, "Bi1": {"Vzz_1e21_V_per_m2": -77.0, "asymmetry": 0.02, "Vzz_axis": "at 87° to its shortest bond (to Bi)", "isotope": "209Bi", "quadrupole_coupling_size_MHz": 785, "highest_NQR_line_MHz": 131}, "Bi2": {"Vzz_1e21_V_per_m2": -92.7, "asymmetry": 0.37, "Vzz_axis": "along a", "isotope": "209Bi", "quadrupole_coupling_size_MHz": 946, "highest_NQR_line_MHz": 156}, "Bi3": {"Vzz_1e21_V_per_m2": -78.4, "asymmetry": 0.41, "Vzz_axis": "along a", "isotope": "209Bi", "quadrupole_coupling_size_MHz": 800, "highest_NQR_line_MHz": 131}, "Bi4": {"Vzz_1e21_V_per_m2": -67.1, "asymmetry": 0.02, "Vzz_axis": "at 86° to its shortest bond (to Bi)", "isotope": "209Bi", "quadrupole_coupling_size_MHz": 685, "highest_NQR_line_MHz": 114}}}, "ground_state": {"method": "r²SCAN+rVV10", "program": "dft", "energy_above_hull_meV_per_atom": 4, "magnetic_order": "none"}, "notes_on_the_results": {"notes": ["By Löwdin's projections, Bi1's p orbital along the axis of Vzz holds 1.36 electrons, and the two across it 0.99 each on average; Bi2's p orbital along the axis of Vzz holds 1.43 electrons, and the two across it 0.98 each on average; Bi3's p orbital along the axis of Vzz holds 1.40 electrons, and the two across it 1.02 each on average. These counts move charge from anions to cations, so they compare only between sites with like neighbours, and to about 0.03 electron. In our tests such counts followed large changes of a gradient, but not always those of about 10%.", "At Sr and Ca, a coarser mesh of k-points may change the gradient by up to a quarter, or by 0.04 × 10²¹ V/m² where it is small."]}, "run_times": {"this_property": ["r²SCAN+rVV10 single point with electric field gradients, 2 runs (6 atoms, 800 eV cutoff): 73 s (1,008 k-points) and 1.9 min (2,142 k-points) on 16 vCPUs (AMD EPYC).", "r²SCAN+rVV10 single point (6 atoms, 480 k-points): 16 s on 16 vCPUs (AMD EPYC).", "Together these used 54 vCPU-minutes."]}}